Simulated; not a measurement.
{"formula": "V5O9", "space_group": "P-1", "property": "the band gap in LAK, TASK, mTASK or HLE17, semilocal stand-ins for a hybrid", "method": {"name": "a meta-GGA made for gaps, starting from the crystal as relaxed in r²SCAN+U (U = 1 eV on V)", "program": "VASP 6.6.1", "settings": {"functional": "LAK"}, "run_in": "LAK", "in_general": "Each meta-GGA is self-consistent on the ground state's structure and magnetic order, without spin–orbit coupling. Against measured gaps, our mean signed errors for s–p semiconductors and for insulators over 4.5 eV were: TASK +0.1 and −0.5 eV, mTASK +0.4 and +0.5, LAK −0.2 and −2.4, HLE17 −0.3 and −1.7, and r²SCAN −0.6 and −2.5. All were low for oxides with empty d shells, and TASK averaged −0.7 in oxides and fluorides. VASP gives the levels, and our own scripts find the band edges. Any check in GPAW calls Libxc through a wrapper of our own for LAK and HLE17, and makes some of its PAW files afresh."}, "structure": {"cell": {"a": 5.5, "b": 6.962, "c": 8.405, "alpha": 70.55, "beta": 74.75, "gamma": 71.83}, "sites": [["V", "1a", 0, 0, 0], ["V", "1c", 0, 0.5, 0], ["V", "2i", 0.2659, 0.1832, 0.5754], ["V", "2i", 0.2781, 0.6776, 0.5833], ["V", "2i", 0.3599, 0.6634, 0.1962], ["V", "2i", 0.3594, 0.1449, 0.2125], ["O", "2i", 0.0281, 0.688, 0.756], ["O", "2i", 0.0636, 0.7022, 0.4194], ["O", "2i", 0.0907, 0.696, 0.0789], ["O", "2i", 0.2526, 0.9631, 0.136], ["O", "2i", 0.2873, 0.9961, 0.7942], ["O", "2i", 0.3113, 0.9643, 0.4647], ["O", "2i", 0.3718, 0.3498, 0.9772], ["O", "2i", 0.4087, 0.3488, 0.3269], ["O", "2i", 0.419, 0.3679, 0.633]], "relaxed_in": "r²SCAN+U (U = 1 eV on V)", "starting_structure": "a measured one from the Crystallography Open Database"}, "values": {"band_gap_in_LAK_in_eV": 0, "excess_of_the_least_direct_gap_over_the_band_gap_in_LAK_in_eV": null}, "notes_on_the_results": {"notes": ["Band gap in LAK, by VASP, on the structure and in the magnetic order that r²SCAN+U gave: none, as the valence and conduction bands overlap, by at least 0.16 eV. It is a half-metal, with a gap of 3.44 eV in the minority spin. It keeps the ground state's symmetry and order of moments, so a gapped state with the orbitals or the charges ordered otherwise would be missed. It has no U, but was started by a run in r²SCAN with one, in the ground state's filling of the d orbitals, and kept that filling.", "Band gap in r²SCAN+U itself, by our DFT code in the ground state: none, or under 0.05 eV, as the valence and conduction bands touch or nearly do.", "Moments within atomic spheres in LAK: V 0.87 to 1.41 μB (r²SCAN+U has 0.87 to 1.42)."]}, "run_times": {"this_calculation": ["VASP, LAK ground state and band-edge search, including its r²SCAN+U start (28 atoms, 90 k-points, spin-polarised): 5.6 h on 16 vCPUs (AMD EPYC)."]}}